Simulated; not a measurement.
{"formula": "PbH4Se", "space_group": "Cmcm", "property": "orbital make-up of the electronic states", "method": {"name": "r²SCAN+rVV10, with Löwdin's projections of the states", "program": "our DFT code", "known_error": "In our tests on 61 crystals, our DFT code and VASP agreed within 0.05 eV on a centre and 1 point on a share nine times in ten, but another choice of orbitals often changes a share by 10 to 60% of itself, and typically moves a centre by 0.1 eV, or by 0.3 for an early metal's d and 0.7 for a metal's p."}, "notes": ["Our DFT code projects the states on free atoms' orbitals, made orthogonal by Löwdin's method, and our own script averages over energy, so counts and shares are approximate.", "A shell's centre is the mean energy of the middle 80% of its filled states, over all its element's atoms, and its marks are the means around their 10% and 90% points. Its count includes its share of the bonds, so a formally empty shell has one too.", "Energies are from the valence-band top, and states are counted down to −12 eV, or −17 for Pb 6s, Pb 6p and Se 4p. A shell may have gaps between its marks, so its centre is a mean and needn't be a level. Weight in a distant band can pull a mark far out, and the centre too.", "The shares of the highest filled and the lowest empty state are means over any states that are degenerate with them. Those within 0.3 eV can differ, since a flatter band nearby can outweigh that state.", "The rest of the states lies in shells that aren't named, such as most elements' outer s, or in no orbital, as between the atoms.", "These states are calculated without spin–orbit coupling, which would split Pb 6p and Se 4p.", "The remaining notes are on the crystal's structure and ground state.", "The gap in r²SCAN+rVV10 is typically 20 to 30% too narrow, by our tests.", "With spin–orbit coupling a gap in r²SCAN+rVV10 is usually too narrow, so it needn't be nearer the real one than the gap without."], "structure": {"cell": {"a": 6.153, "b": 15.952, "c": 4.177}, "sites": [["Pb", "4c", 0, 0.1833, 0.25], ["H", "8g", 0.204, 0.426, 0.25], ["H", "8g", 0.2132, 0.9602, 0.25], ["Se", "4c", 0, 0.6991, 0.25]], "relaxed_in": "r²SCAN+rVV10", "starting_structure": "a calculated one from the Alexandria database"}, "values": {"filled_shells": {"Pb 6s": {"electrons_per_atom": 1.9, "centre_eV": -6.94, "lower_mark_eV": -9.2, "upper_mark_eV": -1.9}, "Pb 6p": {"electrons_per_atom": 1.7, "centre_eV": null, "lower_mark_eV": null, "upper_mark_eV": -0.7}, "H 1s": {"electrons_per_atom": 1.0, "centre_eV": -5.99, "lower_mark_eV": -6.9, "upper_mark_eV": -5.2}, "Se 4p": {"electrons_per_atom": 4.6, "centre_eV": -1.53, "lower_mark_eV": -4.6, "upper_mark_eV": -0.3}}, "shares_within_0.3_eV_of_the_valence_band_top_percent": {"Se 4p": 77, "Pb 6s": 11, "Pb 6p": 10, "H 1s": 1, "the rest": 2}, "shares_within_0.3_eV_of_the_conduction_band_bottom_percent": {"Pb 6p": 78, "Se 4p": 5, "H 1s": 3, "Pb 6s": 1, "the rest": 14}, "shares_of_the_highest_filled_state_percent": {"Se 4p": 80, "Pb 6s": 10, "Pb 6p": 7, "H 1s": 1, "the rest": 1}, "shares_of_the_lowest_empty_state_percent": {"Pb 6p": 81, "Se 4p": 2, "H 1s": 2, "the rest": 14}}, "ground_state": {"method": "r²SCAN+rVV10", "program": "our DFT code", "energy_above_hull_meV_per_atom": 65, "magnetic_order": "none"}, "notes_on_the_results": {"notes": ["Part of Pb 6p lies far down, among the s bands, which pull its lower mark down to −11.0 eV, and can pull its centre too, which comes out at −2.76 eV, so neither is given as a value."]}, "run_times": {"this_property": ["Our DFT code, r²SCAN+rVV10 single point with density of states (12 atoms, 150 k-points, 1,300-point k-mesh for the density of states): 56 s on 16 vCPUs (Intel Xeon)."]}}